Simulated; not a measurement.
{"formula": "AgCrHfS4", "space_group": "Cm", "property": "electronic permittivity and Born charges", "method": {"name": "HSE06 perturbation theory, with the ions held, on the structure from r²SCAN, in its magnetic order", "program": "dft", "known_error": "In our tests of HSE06 on 15 magnetic insulators, beside four in which it gave no value or didn't finish, the electronic permittivity was typically 6% from the measured one, and no crystal's mean error was much over 10%, except in two compounds of Eu, whose values were 20 and 51% too high."}, "notes": ["The indices and the reflectance, at normal incidence, hold well below the gap and above the vibrations, and the polarisability is by Clausius and Mossotti's relation. A single permittivity is a mean over directions, and the single index and the reflectance follow from the mean electronic permittivity. The principal indices are listed lowest first, and the birefringence is their spread.", "Tensors have x along a and y in the plane of a and b, and a Born tensor is that of the atom at its site's listed position, with a row for each direction of the field. An element's sites are numbered in the structure's order.", "The structure's stability wasn't tested in HSE06.", "The values leave out spin–orbit coupling.", "The remaining notes are on the crystal's structure and ground state.", "r²SCAN can choose the wrong magnetic order, or give one to a crystal that really has none."], "caution": "Some of these results are doubtful; see the notes after them.", "structure": {"cell": {"a": 14.418, "b": 3.602, "c": 6.129, "beta": 116.98}, "sites": [["Ag", "2a", 0, 0, 0], ["Cr", "2a", 0.2532, 0, 0.2894], ["Hf", "2a", 0.7467, 0, 0.767], ["S", "2a", 0.135, 0, 0.4822], ["S", "2a", 0.358, 0, 0.0694], ["S", "2a", 0.6464, 0, 0.0186], ["S", "2a", 0.8591, 0, 0.5501]], "relaxed_in": "r²SCAN", "starting_structure": "a calculated one from the Materials Project"}, "values": {"electronic_permittivity": 7.73, "refractive_index": 2.78, "principal_refractive_indices": [2.516, 2.889, 2.918], "birefringence": 0.402, "reflectance_below_the_gap": 0.222, "electronic_polarisability_Å3_per_formula_unit": 23.4, "electronic_permittivity_tensor": [[6.61, 0, -0.69], [0, 8.52, 0], [-0.69, 0, 8.07]], "born_charges_e": [{"site": "Ag", "mean": 1.4, "tensor": [[1.58, 0, 0.1], [0, 1.36, 0], [0.21, 0, 1.26]]}, {"site": "Cr", "mean": 2.16, "tensor": [[1.13, 0, -0.57], [0, 2.99, 0], [-0.61, 0, 2.36]]}, {"site": "Hf", "mean": 5.23, "tensor": [[3.43, 0, -1.62], [0, 6.5, 0], [-1.47, 0, 5.77]]}, {"site": "S1", "mean": -2.24, "tensor": [[-1.22, 0, 0.39], [0, -3.0, 0], [0.32, 0, -2.48]]}, {"site": "S2", "mean": -2.47, "tensor": [[-1.87, 0, 0.45], [0, -3.15, 0], [0.59, 0, -2.4]]}, {"site": "S3", "mean": -2.22, "tensor": [[-1.81, 0, 0.62], [0, -2.57, 0], [0.64, 0, -2.28]]}, {"site": "S4", "mean": -1.86, "tensor": [[-1.24, 0, 0.63], [0, -2.13, 0], [0.32, 0, -2.22]]}]}, "ground_state": {"method": "r²SCAN", "program": "dft", "energy_above_hull_meV_per_atom": 27, "magnetic_order": "antiferromagnetic"}, "notes_on_the_results": {"notes": ["Those differ slightly, which adds to the error of any difference between the runs, and can by itself fail a check.", "The field's first k-mesh was too coarse, so HSE06's response is from a finer one.", "Where the gap without exact exchange is narrow or closed, as it is here, HSE06's electronic permittivity can be far off.", "The remaining notes are on the crystal's structure and ground state.", "Another structure of this formula, one from the Materials Project in space group Imma, lies 23 meV per atom below the crystal.", "Without a U, the gap in r²SCAN of a compound with moments on an open d shell can be several times too narrow."]}, "run_times": {"this_property": ["HSE06 single point (14 atoms, 36 k-points, spin-polarised): 55 s on 16 vCPUs (AMD EPYC).", "HSE06 DFPT permittivity and Born charges with their ground state (14 atoms, 36 k-points, spin-polarised): 40 min on 32 vCPUs (Intel Xeon).", "PBEsol+U single point (14 atoms, 40 k-points, spin-polarised): 17 s on 4 vCPUs (AMD EPYC).", "PBEsol+U single point (14 atoms, 144 k-points, spin-polarised): 11 s on 16 vCPUs (AMD EPYC).", "PBEsol+U single point with band energies, 4 runs (14 atoms, 144 k-points, spin-polarised): from 10 s (bands at 17 k-points) to 21 s (bands at 126 k-points) on 16 vCPUs (AMD EPYC), summing to 54 s.", "HSE06 DFPT permittivity and Born charges with their ground state (14 atoms, 135 k-points, further k-points of its own for the field's response, spin-polarised): 67 min on 32 vCPUs (Intel Xeon).", "Together these used 57 vCPU-hours."]}}